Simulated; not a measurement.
{"formula": "Pb5SeS4", "space_group": "C2/m", "property": "spin–orbit splittings at the band edges", "method": {"name": "r²SCAN with spin–orbit coupling", "program": "dft", "known_error": "In our tests on 11 semiconductors with no atom heavier than tellurium, r²SCAN's split-off energies were typically 5% under the measured ones (in Carrier and Wei, arXiv:cond-mat/0403409), while its gaps are usually too narrow, and its spin splittings have had only one test against measurement (Sakano et al., arXiv:1205.3005)."}, "notes": ["The bands, and so the gap, were made self-consistent with spin–orbit coupling, with no atom moved.", "The crystal has an inversion, which with time reversal keeps every level twofold, so no band's spins are split.", "Coordinates of k are in the reciprocal axes of the conventional cell.", "The remaining notes are on the crystal's structure and ground state.", "The ground state's two gaps alone don't show whether spin–orbit coupling has inverted the bands.", "Without spin–orbit coupling, the gap in r²SCAN+rVV10 of a compound of Pb, Bi or Po can be far wider than the real one, as it is in PbTe and Bi₂Te₃.", "With spin–orbit coupling a gap in r²SCAN+rVV10 is usually too narrow, unless the bands are inverted, so it needn't be nearer the real one than the gap without."], "caution": "Some of these results are doubtful; see the notes after them.", "values": {"r²SCAN_gap_without_the_coupling_eV": 0.63, "r²SCAN_gap_with_the_coupling_eV": 0.12, "valence_top_at": "zone-boundary point k = (1, 0, −0.5)", "conduction_bottom_at": "zone-boundary point k = (1, 0, −0.5)", "valence_spin_splitting_meV": 0, "valence_spin_splitting_coefficient_α_eV_Å": 0, "conduction_spin_splitting_meV": 0, "conduction_spin_splitting_coefficient_α_eV_Å": 0}, "structure": {"cell": {"a": 14.025, "b": 4.229, "c": 10.361, "beta": 119.49}, "sites": [["Pb", "2a", 0, 0, 0], ["Pb", "4i", 0.2021, 0, 0.8051], ["Pb", "4i", 0.3967, 0, 0.6044], ["Se", "2c", 0, 0, 0.5], ["S", "4i", 0.2016, 0, 0.2967], ["S", "4i", 0.4027, 0, 0.1023]], "relaxed_in": "r²SCAN+rVV10", "starting_structure": "a calculated one from the Alexandria database"}, "ground_state": {"method": "r²SCAN+rVV10", "program": "dft", "energy_above_hull_meV_per_atom": 3, "magnetic_order": "none"}, "notes_on_the_results": {"notes": ["In so narrow a gap the coupling may have inverted the bands, which this calculation doesn't check.", "Without the coupling, the conduction edge at the zone-boundary point k = (0.5, 0.5, −0.5) has three levels within 1.51 eV. With it, the second pair of levels there lies 1.65 eV higher than the first, and the third 2.42 eV higher. The closest fit to one threefold level has a split-off energy of 1.52 eV. That doesn't count as a value, since levels so far apart may be unrelated, and fit by chance.", "Without the coupling, the valence edge isn't a threefold level that lies clear of the other bands, so it gets no split-off energy."]}, "run_times": {"this_property": ["r²SCAN single point, 2 runs (10 atoms): 8 s (36 k-points) and 16 s (144 k-points) on 4 vCPUs (AMD EPYC).", "r²SCAN single point with band energies (10 atoms, 108 k-points, bands at 140 k-points): 18 s on 16 vCPUs (Intel Xeon).", "r²SCAN single point with band energies (10 atoms, 108 k-points, bands at 34 k-points): 20 s on 4 vCPUs (AMD EPYC).", "r²SCAN+SOC single point with band energies (10 atoms, 81 k-points, with a search for the band edges over many further k-points): 13 s on 16 vCPUs (AMD EPYC).", "Together these used 11 vCPU-minutes."]}}